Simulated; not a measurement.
{"material": "amorphous Sc₀.₇Hf₀.₃O₁.₆₅ on Si", "family": "amorphous insulators on silicon, germanium and other cubic channels", "design": {"channel": "Si", "host": "Sc", "guest": "Hf", "share": 0.3, "nitrogen": 0}, "what": "one cell of amorphous Sc₀.₇Hf₀.₃O₁.₆₅", "formula": "Hf12Sc28O66", "method": "Quenched from the melt with the learned potential PET-MAD, which also gave the vibrations, and relaxed with its cell in r²SCAN (our DFT code). The gap with vibrations is from one snapshot, so its difference from the gap at rest is noisy. A gap is at Γ. It passes over one filled level for every 20 anions, and up to as many empty ones that are spread over fewer than ten atoms. Our DFT code is version 0.2.0, and VASP is version 6.6.1, in our patched build r10. PET-MAD gives forces in two ways, as the gradient of its energy and by a quicker direct prediction, which needn't agree with it. This cell was quenched with the gradient, and the glasses in the method's own check against measurements with the direct forces. The optical permittivity is from r²SCAN in VASP.", "check_against_measurements": {"summary": "This method failed its check, against internal photoemission from one group on 12 channels and photoemission from seven groups on silicon. Between channels, a change in the insulator's conduction edge over the channel's valence edge was 0.68 eV off (root mean square), where 0.5 was allowed and predicting no change gives 0.70. A change of insulator was 0.69 eV off for electrons, against 0.64, and 0.87 for holes, against 0.92. Without silica, both were about twice as far off as predicting no change. Against internal photoemission, the conduction edges of insulators other than silica lay 0.5 eV too low on silicon, on average, and 0.5 eV too high on germanium. Barriers for holes were 0.7 eV too high on average, and Al₂O₃'s and HfO₂'s on silicon 0.9 to 2.3 eV too high. Nine of the alloy channels weren't compared, SiGe among them. The channel's gap, which the barrier for electrons subtracts, is unchecked, as are the density, the permittivity and the bonds.", "properties": {}}, "caveats": ["By our own rule, a cell is partly crystallised if its cations' strongest Bragg peak is over half a perfect crystal's. Glassy ones have 0.15 to 0.4 of it, and some lie between.", "The hybrid's gaps of these glasses can miss those of real films by about 2 eV either way. Silica's is 9.9 eV against a measured 8.9 (Afanas'ev and Stesmans, 2000)."], "quench_ps": 14.4, "partly_crystallised": false, "density_g_cm3": 5.848, "optical_permittivity_zz": 4.404, "gap_ev": {"r2scan": 4.289, "hse06": 5.478, "dielectric_dependent_pbe0": 6.018, "dielectric_dependent_pbe0_with_vibrations": 5.453}, "cations": {"Hf": {"anions_around": 6.75, "median_bond_angstrom": 2.14}, "Sc": {"anions_around": 6.214, "median_bond_angstrom": 2.117}}, "largest_force_left_ev_angstrom": 0.04, "structure_from_learned_potential": {"lattice_angstrom": [[10.958, 0.0, 0.0], [0.0, 10.958, 0.0], [0.0, 0.0, 10.958]], "sites_fractional": [["Sc", 0.509, 0.779, 0.4611], ["Sc", 0.8403, 0.4491, 0.6184], ["Hf", 0.5841, 0.0523, 0.0209], ["Sc", 0.0637, 0.1672, 0.8711], ["O", 0.2263, 0.5477, 0.658], ["Sc", 0.3431, 0.2165, 0.0228], ["Sc", 0.6466, 0.8771, 0.7369], ["Sc", 0.1197, 0.468, 0.8109], ["O", 0.7362, 0.9886, 0.1279], ["O", 0.1613, 0.0374, 0.7546], ["O", 0.1206, 0.8981, 0.324], ["Sc", 0.6392, 0.3196, 0.1493], ["O", 0.7911, 0.6329, 0.9515], ["Sc", 0.3268, 0.6849, 0.7478], ["O", 0.0106, 0.2013, 0.5211], ["O", 0.9665, 0.0153, 0.8691], ["O", 0.3327, 0.6544, 0.1295], ["O", 0.9423, 0.7581, 0.6324], ["O", 0.6204, 0.6881, 0.3304], ["Sc", 0.9331, 0.6341, 0.0603], ["O", 0.2683, 0.3577, 0.118], ["Hf", 0.6315, 0.5515, 0.9502], ["O", 0.077, 0.385, 0.2653], ["O", 0.6365, 0.4537, 0.2718], ["O", 0.2339, 0.3439, 0.4792], ["Sc", 0.5345, 0.0907, 0.6009], ["Sc", 0.8211, 0.8467, 0.516], ["Sc", 0.9533, 0.836, 0.2544], ["O", 0.0221, 0.7658, 0.9102], ["Hf", 0.4637, 0.3165, 0.7594], ["Hf", 0.4578, 0.0331, 0.3027], ["O", 0.5818, 0.1471, 0.2044], ["O", 0.3801, 0.4323, 0.3174], ["O", 0.6209, 0.9362, 0.3547], ["O", 0.5037, 0.6483, 0.8503], ["O", 0.6918, 0.5003, 0.5196], ["Hf", 0.2549, 0.758, 0.2845], ["O", 0.161, 0.64, 0.4138], ["O", 0.8813, 0.5256, 0.1983], ["Sc", 0.5881, 0.5694, 0.6515], ["Hf", 0.1517, 0.0313, 0.1598], ["O", 0.9922, 0.9643, 0.1089], ["O", 0.08, 0.6934, 0.1782], ["O", 0.4808, 0.1379, 0.4408], ["Hf", 0.4968, 0.5672, 0.2374], ["Hf", 0.0657, 0.0344, 0.4446], ["O", 0.2467, 0.8763, 0.1259], ["Sc", 0.6597, 0.8238, 0.199], ["O", 0.8786, 0.9644, 0.3673], ["O", 0.454, 0.4294, 0.6208], ["Sc", 0.878, 0.6707, 0.7931], ["O", 0.9892, 0.5369, 0.7029], ["O", 0.3406, 0.3522, 0.8917], ["O", 0.0819, 0.1486, 0.2937], ["O", 0.177, 0.788, 0.6814], ["Sc", 0.0916, 0.6538, 0.5879], ["Sc", 0.3358, 0.5081, 0.4984], ["O", 0.8294, 0.2886, 0.7075], ["O", 0.4734, 0.9332, 0.6762], ["O", 0.7122, 0.0007, 0.613], ["O", 0.7848, 0.1981, 0.4404], ["O", 0.2368, 0.5956, 0.8979], ["O", 0.1241, 0.2964, 0.7569], ["Sc", 0.1851, 0.747, 0.0007], ["O", 0.594, 0.8895, 0.9189], ["Sc", 0.0257, 0.5543, 0.3139], ["Hf", 0.2459, 0.3062, 0.2955], ["O", 0.019, 0.489, 0.9765], ["O", 0.8167, 0.8472, 0.8139], ["O", 0.5061, 0.4637, 0.0719], ["O", 0.9191, 0.4597, 0.4421], ["O", 0.314, 0.8243, 0.8842], ["Sc", 0.2029, 0.2142, 0.6071], ["O", 0.3176, 0.1378, 0.2162], ["Hf", 0.7345, 0.2634, 0.8687], ["Hf", 0.8489, 0.9338, 0.9828], ["O", 0.2227, 0.0649, 0.5072], ["Sc", 0.9206, 0.3635, 0.0818], ["O", 0.3719, 0.8809, 0.3661], ["Sc", 0.3296, 0.4912, 0.0194], ["O", 0.6061, 0.417, 0.8222], ["O", 0.6621, 0.7621, 0.5863], ["O", 0.7511, 0.5663, 0.7327], ["Sc", 0.7594, 0.5577, 0.3627], ["O", 0.3711, 0.1689, 0.6909], ["O", 0.8338, 0.7864, 0.1228], ["Sc", 0.9409, 0.2857, 0.3665], ["O", 0.7377, 0.0814, 0.9155], ["O", 0.3929, 0.6547, 0.3674], ["O", 0.5034, 0.9173, 0.1383], ["O", 0.9154, 0.2518, 0.9398], ["Sc", 0.4619, 0.7949, 0.9987], ["O", 0.5634, 0.2354, 0.9879], ["O", 0.8249, 0.2527, 0.2106], ["Hf", 0.0335, 0.8963, 0.7441], ["O", 0.8854, 0.7123, 0.3823], ["O", 0.4349, 0.6681, 0.5943], ["Sc", 0.745, 0.0878, 0.296], ["O", 0.5809, 0.6819, 0.0946], ["O", 0.1721, 0.1413, 0.0147], ["O", 0.9585, 0.9811, 0.5945], ["Sc", 0.337, 0.9957, 0.7874], ["O", 0.4078, 0.0615, 0.9427], ["O", 0.7445, 0.3951, 0.0136], ["Sc", 0.8402, 0.1393, 0.5985], ["O", 0.6059, 0.2001, 0.7313]]}, "structure_after_r2scan": {"lattice_angstrom": [[10.93, 0.32, -0.012], [0.32, 10.953, 0.246], [-0.012, 0.246, 10.586]], "sites_fractional": [["Sc", 0.5079, 0.8051, 0.4877], ["Sc", 0.9214, 0.397, 0.6238], ["Hf", 0.5649, 0.0572, 0.0012], ["Sc", 0.0173, 0.1896, 0.8579], ["O", 0.2191, 0.5747, 0.6653], ["Sc", 0.2923, 0.2355, 0.0223], ["Sc", 0.6221, 0.8573, 0.7392], ["Sc", 0.132, 0.4779, 0.8224], ["O", 0.7317, 0.9815, 0.1061], ["O", 0.1756, 0.0405, 0.6716], ["O", 0.1236, 0.8756, 0.3194], ["Sc", 0.6371, 0.3247, 0.1718], ["O", 0.8174, 0.5862, 0.9423], ["Sc", 0.3206, 0.6871, 0.766], ["O", 0.9974, 0.2205, 0.5513], ["O", 0.9571, 0.024, 0.8124], ["O", 0.3628, 0.6554, 0.1577], ["O", 0.9403, 0.7759, 0.6506], ["O", 0.6466, 0.6911, 0.3408], ["Sc", 0.9559, 0.6153, 0.0482], ["O", 0.2939, 0.3698, 0.1523], ["Hf", 0.6372, 0.5553, 0.9572], ["O", 0.0581, 0.3259, 0.2424], ["O", 0.6682, 0.4526, 0.3003], ["O", 0.2202, 0.3758, 0.4686], ["Sc", 0.584, 0.1026, 0.5523], ["Sc", 0.8184, 0.8546, 0.5133], ["Sc", 0.9665, 0.8039, 0.2553], ["O", 0.0016, 0.7775, 0.8914], ["Hf", 0.4631, 0.3141, 0.7686], ["Hf", 0.4494, 0.0312, 0.2913], ["O", 0.5756, 0.1452, 0.1841], ["O", 0.4204, 0.4374, 0.3515], ["O", 0.5989, 0.9648, 0.3908], ["O", 0.4447, 0.6359, 0.9125], ["O", 0.759, 0.5029, 0.5738], ["Hf", 0.2664, 0.7484, 0.2925], ["O", 0.179, 0.6172, 0.4009], ["O", 0.905, 0.522, 0.2035], ["Sc", 0.6002, 0.5603, 0.6555], ["Hf", 0.1418, 0.0307, 0.1625], ["O", 0.0206, 0.9315, 0.0783], ["O", 0.0985, 0.6807, 0.1657], ["O", 0.4634, 0.1797, 0.4021], ["Hf", 0.5238, 0.5727, 0.2634], ["Hf", 0.1378, 0.9895, 0.4689], ["O", 0.2643, 0.8762, 0.1177], ["Sc", 0.6877, 0.8173, 0.1984], ["O", 0.8245, 0.9057, 0.325], ["O", 0.4525, 0.4484, 0.6341], ["Sc", 0.8439, 0.6771, 0.7797], ["O", 0.9825, 0.5451, 0.7069], ["O", 0.3184, 0.3822, 0.891], ["O", 0.0375, 0.0844, 0.31], ["O", 0.164, 0.8168, 0.5795], ["Sc", 0.0665, 0.6609, 0.5598], ["Sc", 0.3297, 0.5207, 0.5033], ["O", 0.8539, 0.2642, 0.7387], ["O", 0.4804, 0.961, 0.6309], ["O", 0.727, 0.9815, 0.6297], ["O", 0.7666, 0.1528, 0.4572], ["O", 0.2082, 0.6178, 0.9263], ["O", 0.1001, 0.3168, 0.7474], ["Sc", 0.1535, 0.7836, 0.001], ["O", 0.5098, 0.9055, 0.8902], ["Sc", 0.0651, 0.4944, 0.3036], ["Hf", 0.316, 0.2884, 0.3321], ["O", 0.031, 0.4476, 0.9819], ["O", 0.7732, 0.8393, 0.8493], ["O", 0.5207, 0.4682, 0.0978], ["O", 0.9494, 0.4356, 0.4368], ["O", 0.2401, 0.8526, 0.8331], ["Sc", 0.1884, 0.2296, 0.6003], ["O", 0.3031, 0.1294, 0.1988], ["Hf", 0.7254, 0.2624, 0.8758], ["Hf", 0.8563, 0.9356, 0.9672], ["O", 0.2316, 0.1389, 0.4404], ["Sc", 0.9215, 0.3479, 0.0994], ["O", 0.3518, 0.8975, 0.3772], ["Sc", 0.3424, 0.5122, 0.0304], ["O", 0.6171, 0.4309, 0.8134], ["O", 0.6761, 0.7608, 0.5764], ["O", 0.6549, 0.6624, 0.793], ["Sc", 0.7947, 0.5526, 0.3878], ["O", 0.3546, 0.1968, 0.6893], ["O", 0.8506, 0.772, 0.1111], ["Sc", 0.9464, 0.242, 0.3685], ["O", 0.716, 0.0749, 0.8927], ["O", 0.4148, 0.667, 0.398], ["O", 0.5113, 0.9186, 0.1466], ["O", 0.8876, 0.2123, 0.979], ["Sc", 0.4451, 0.7912, 0.0298], ["O", 0.5505, 0.2441, 0.953], ["O", 0.8121, 0.2395, 0.2268], ["Hf", 0.0642, 0.89, 0.7289], ["O", 0.9275, 0.6922, 0.4129], ["O", 0.4533, 0.7033, 0.64], ["Sc", 0.7404, 0.0747, 0.2846], ["O", 0.6008, 0.6905, 0.0951], ["O", 0.1338, 0.1532, 0.0107], ["O", 0.9724, 0.9784, 0.5533], ["Sc", 0.3519, 0.0155, 0.7659], ["O", 0.3819, 0.0981, 0.933], ["O", 0.7366, 0.3866, 0.026], ["Sc", 0.8542, 0.1116, 0.6242], ["O", 0.6082, 0.2131, 0.6993]]}, "run_times": ["r²SCAN and HSE06 on the channel's crystal in our DFT code (8 atoms): 26 s on 16 vCPUs (Intel Xeon).", "melt and quench of the insulator on the channel with PET-MAD, 10 runs (218 atoms): 603 to 1,616 s each on 16 vCPUs (AMD EPYC, Intel Xeon).", "r²SCAN relaxation of the stack in our DFT code, 10 runs (218 atoms): 156 to 332 s each on 16 vCPUs (AMD EPYC, Intel Xeon).", "melt, quench and vibrations of the glass with PET-MAD, on its energy's gradient, 6 runs (106 atoms): 1,701 to 3,241 s each on 4 vCPUs (AMD EPYC, Intel Xeon).", "r²SCAN relaxation of the glass in our DFT code, 6 runs (106 atoms): 97 to 909 s each on 16 vCPUs (AMD EPYC, Intel Xeon).", "levels of the glass in our DFT code, once with HSE06 and twice with dielectric-dependent PBE0, 6 runs (106 atoms): 314 to 906 s each on 16 vCPUs (AMD EPYC, Intel Xeon)."]}